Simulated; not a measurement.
{"step": "SiCl* + H* → HCl* + Si*", "face": "Ti₅Si₃(0001)", "about": "Part of a network of reactions for the thermal atomic layer deposition of Ti5Si3 on itself. The slab was cut from the crystal at rev-vdW-DF2's lattice (a = 7.444, c = 5.105 Å), and is 7.7 Å thick, with its lowest 53% of atoms held and Si and Ti outermost. In rev-vdW-DF2 it had the lowest surface energy of 13 endings of 3 low-index faces that aren't polar, each in its smallest cell, at chemical potentials midway between those of the film's equilibria with its two neighbouring solids. It's a magnet in rev-vdW-DF2, with up to 0.3 μB on an atom, and the learned potentials that proposed its structures take no spin. In rev-vdW-DF2's tests of this slab with Cl, CO and an adatom, a finer k-mesh than the energies' moved an energy of adsorption by up to 0.005 eV (0.2%), and more held layers by 0.08 eV (3.8%), where the percentages are of those energies' mean size. The moments lie in the slab's held underside, and the calculated crystal has none. They vary by a few μB a cell with the method and the k-mesh, at little cost in energy. r²SCAN+rVV10 would make the clean slab a stronger magnet, and 10 meV an atom lower than without spin, but that state isn't used.", "method": "Plane-wave PAW DFT in our DFT code. rev-vdW-DF2 made the structures and vibrations, from starts that learned potentials proposed, and r²SCAN+rVV10, optB88-vdW and RPBE are single points on those structures. optB88-vdW is close kin to rev-vdW-DF2, so their agreement shows little, and RPBE has no dispersion, so it binds large fragments too weakly. A star marks what is adsorbed. Each fragment is alone in its cell on a clean face, where a film that grows is crowded and rough. Energies are electronic, with no zero-point energy unless they say so. The slab is Ti54Si36, with its lowest 48 atoms held, in a cell of 1.44 nm² by 22.5 Å, with a dipole correction. Its k-mesh is 2×2 shifted for structures and 3×3 shifted for energies, which are extrapolated from a Gaussian smearing of 0.2 eV. Each energy had a search for lower electronic states. rev-vdW-DF2's also tested for a magnet, and the other methods have spin only where it found one. Wavenumbers are with the slab held still, so by the reduced mass the stretch of a bond to one of its atoms is too low, by up to about half where that atom is much the lighter. Reactants and products are each at their lowest found, and apart, from runs that aren't among those timed here. Atoms count as bonded within 1.22 times the sum of their covalent radii plus 0.1 Å, and hollows of different stacking aren't told apart.", "search": "The learned potential PET-MAD began 18 scans and 40 guesses with the bonds half made, and refined the lowest. Another learned potential climbed from 32 copies of the lowest tops. DFT tried 2 of the lowest paths, and a lower one may exist. Moves between sites and conformers are taken to be faster than the step. One calculator jumped between all these structures, which is the likely cause of any warning on its trajectory's energy.", "known_errors": ["Against 15 barriers of small molecules on Ru, Rh, Ir and NiAl, derived from measurements (three are those of functionals that match molecular beams, one of them RPBE), the mean absolute error was 0.41 eV (46% of the mean size) in rev-vdW-DF2, 0.50 (55%) in r²SCAN+rVV10, 0.35 (39%) in optB88-vdW and 0.16 (18%) in RPBE. On average rev-vdW-DF2 put the 7 from the gas 0.56 eV (77%) too low, the 5 splittings on the surface 0.29 eV (31%) too low and the 3 recombinations 0.28 eV (22%) too high. In rev-vdW-DF2, 29 differences between them of over 0.2 eV (0.87 on average) were 58% off, and 86% had the right sign. So rev-vdW-DF2 missed our pass mark (0.2 eV and 25%, with differences under 50% off and 85% right in sign). RPBE met it. Trends between faces are barely tested. No measured case had a halogen, a precursor or a large ligand, or was on Mo or a silicide.", "A random 162 steps were searched again on PET-MAD alone, about three times as hard and from another seed. In rev-vdW-DF2 its top was over 0.1 eV lower (about 14% of a typical barrier) in 24, and that much higher in 11. Only 10 of the lower ones were converged saddles that lead to the products, and those were at most 0.5 eV lower.", "As a test of the program alone, VASP made r²SCAN+rVV10 single points on the same structures for 1099 steps of smaller fragments without spin. Its barriers differed from our DFT code's by a mean 0.004 eV (0.6% of their mean size), and by at most 0.03."], "outcome": "On the lowest proposed path DFT couldn't converge this step's saddle, so the barrier is only an estimate, which may be too high or too low. The top is no stationary point: DFT relaxed it with its reacting coordinates held where PET-MAD's path was highest, and with springs on any other bond within the adsorbate that was about to part. ", "reaction_energy_eV": {"rev-vdW-DF2": 2.22, "r²SCAN+rVV10": 2.28, "optB88-vdW": 2.22, "RPBE": 2.06, "range": "0.22 eV, 10% of their mean size (0.06 eV without RPBE)", "signs": "agree"}, "in_rev-vdW-DF2": {"apart": {"SiCl*": "Si to 1 Si and 3 Ti; Cl to 1 Ti", "H*": "H to 3 Ti", "HCl*": "Cl to 1 Ti", "Si*": "Si to 1 Si and 3 Ti"}, "at_the_top": {"bonds_to_the_slab_Å": {"Si1–Ti(s)": [2.43, 2.43, 2.81], "Si1–Si(s)": [2.49], "Cl2–Ti(s)": [2.67]}, "own_bonds_Å": {"Cl2–H3": 1.37}, "bader_charge_e": -0.83, "bader_charges_e": {"Si1": -0.71, "Cl2": -0.38, "H3": 0.26}, "work_function_eV": {"clean": 4.54, "with_it": 4.68}, "d_band_centre_of_the_bonded_atoms_when_clean_eV": 0.95, "moment_of_the_cell_μB": {"clean": 2.07, "with_it": 0.2}, "largest_move_of_a_slab_atom_Å": 0.31, "wavenumbers_cm-1": "47 105 121 186 272 294 324 326 1869", "structure_Å": "Si1 0.00 0.00 1.50; Cl2 0.00 -3.16 2.54; H3 0.01 -4.40 1.95; Ti(s) 0.00 -2.38 0.00; Ti(s) -1.76 0.16 -0.17; Ti(s) 1.76 0.16 -0.16; Si(s) 0.00 2.05 0.09"}}, "doubts": ["Some of these results are doubtful; see the notes after them."], "notes_on_the_results": {"doubts": ["SiCl* has no spin in r²SCAN+rVV10, which would make the slab a stronger magnet. Its energy includes rev-vdW-DF2's change with spin less the clean slab's, of -0.01 eV.", "SiCl* had the program's warning on its electronic state: unconfirmed state.", "H* has no spin in r²SCAN+rVV10, which would make the slab a stronger magnet. Its energy includes rev-vdW-DF2's change with spin less the clean slab's, of -0.03 eV.", "H* had the program's warning on its electronic state: changed order, unconfirmed state.", "HCl* has no spin in r²SCAN+rVV10, which would make the slab a stronger magnet. Its energy includes rev-vdW-DF2's change with spin less the clean slab's, of -0.01 eV.", "HCl* had the program's warning on its electronic state: unconfirmed state.", "Si* has no spin in r²SCAN+rVV10, which would make the slab a stronger magnet. Its energy includes rev-vdW-DF2's change with spin less the clean slab's, of -0.01 eV.", "Si* had the program's warning on its electronic state: unconfirmed state.", "The top has no spin in r²SCAN+rVV10, which would make the slab a stronger magnet. Its energy includes rev-vdW-DF2's change with spin less the clean slab's, of -0.01 eV.", "The top had the program's warning on its electronic state: unconfirmed state."]}, "run_times": ["a search for a fragment's poses with the learned potential PET-MAD (92 atoms): 215 s on 16 vCPUs (AMD EPYC).", "a search for a step's saddles with the learned potential PET-MAD (93 atoms): 1,715 s on 16 vCPUs (AMD EPYC).", "rev-vdW-DF2 search for a saddle and its ends in our DFT code, with the learned potential PET-MAD choosing the steps, 2 runs (93 atoms): 6,734 to 12,138 s each on 16 vCPUs (Intel Xeon).", "rev-vdW-DF2 relaxation of a slab in our DFT code (90 atoms): 360 s on 16 vCPUs (AMD EPYC).", "rev-vdW-DF2 single point on a slab in our DFT code, with a search for lower electronic states, 5 runs (90 to 93 atoms): 63 to 2,087 s each on 16 vCPUs (AMD EPYC, Intel Xeon).", "r²SCAN+rVV10 single point on a slab in our DFT code, with a search for lower electronic states, 2 runs (90 to 93 atoms): 187 to 569 s each on 16 vCPUs (AMD EPYC, Intel Xeon).", "optB88-vdW single point on a slab in our DFT code, with a search for lower electronic states, 2 runs (90 to 93 atoms): 1,603 to 2,165 s each on 16 vCPUs (Intel Xeon).", "RPBE single point on a slab in our DFT code, with a search for lower electronic states, 2 runs (90 to 93 atoms): 799 to 1,148 s each on 16 vCPUs (AMD EPYC).", "searches for saddles and their ends with a learned potential, and not DFT (93 atoms): 13 s on one shared H100.", "rev-vdW-DF2 force constants of an adsorbate by finite differences in our DFT code (93 atoms): 1,184 s on 16 vCPUs (AMD EPYC)."]}